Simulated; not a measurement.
{"formula": "GdFe6Ga6", "space_group": "Immm", "property": "relaxed structure and formation energy", "method": {"name": "r²SCAN", "program": "dft", "known_error": "On magnetic metals in our tests, it missed measured formation enthalpies by 0.08 eV per atom and volumes by 2% on average. Its competing phases and elements may have used one too. Put on one zero, their energies agreed within 0.13 meV per atom in nine of ten, but about one magnetic run in fifty ended in another state."}, "notes": ["A learned potential took the relaxation's first steps, and DFT finished it. No distortion of lower symmetry was looked for, except any that an order of spins or orbitals brings, so the crystal may be unstable against one.", "The hull is built from a list of measured and predicted phases of these elements, in the same method. Most of those were relaxed by a learned potential and then loosely by DFT, which in a few left the potential's cell as it was.", "In our tests the cohesive energies of 22 transition metals missed by 0.4 eV per atom on average, and a compound carries its elements' errors in proportion.", "The states at the Fermi level are averaged over about 0.1 eV.", "A label such as Fe1 counts that element's sites, in the structure's order.", "r²SCAN puts the magnetic metals Cr, Fe and Co too low in energy beside many of their compounds, so one that has been made can seem unstable, most of all where that element is among its competing phases. In our tests, the formation energies of CoSb, Co₂P, Zr₂Co, HfCo₂, FeGe, FeSi and Cr₃Si lay about 0.1 to 0.2 eV per atom above measured ones, but those of Pt's alloys with Cr or Fe (CrPt₃, FePt, FePt₃ and Fe₃Pt) lay about as far below.", "r²SCAN can give a metal moments that are too large, or that the real one lacks, and can choose the wrong order."], "values": {"formation_energy_eV_per_atom": -0.268, "energy_above_hull_meV_per_atom": 0, "cohesive_energy_eV_per_atom": 4.04, "band_gap_eV": 0.0, "states_at_fermi_level_per_eV_per_atom": 0.41, "unenhanced_sommerfeld_coefficient_mJ_per_K2_per_mol_of_atoms": 0.96, "density_g_per_cm3": 8.14, "volume_Å3_per_atom": 14.29, "magnetic_order": "ferrimagnetic", "kind_of_order_is_decided_in_this_method": true, "net_moment_μB_per_formula_unit": 6.07, "dimensions_of_bonding": 3, "is_polar": false, "nearest_neighbours_Å": {"Fe–Fe": 2.5, "Fe–Ga": 2.54, "Gd–Ga": 2.88}, "neighbours": {"Gd": "8 Ga (2 at 2.88, 2 at 2.99 and 4 at 3.00 Å) and 12 Fe (4 at 3.25 and 8 at 3.29 Å)", "Fe1": "4 Fe at 2.50 Å, 6 Ga (2 at 2.58, 2 at 2.63 and 2 at 2.65 Å) and 2 Gd at 3.25 Å [distorted icosahedron]", "Fe2": "4 Fe (2 at 2.50 and 2 at 2.51 Å), 6 Ga (2 at 2.54, 2 at 2.60 and 2 at 2.62 Å) and 2 Gd at 3.29 Å [icosahedron]", "Ga1": "6 Fe (4 at 2.60 and 2 at 2.63 Å), 7 Ga (1 at 2.83, 2 at 3.03 and 4 at 3.17 Å) and 1 Gd at 2.88 Å", "Ga2": "6 Fe (2 at 2.58 and 4 at 2.62 Å), 7 Ga (1 at 2.65, 2 at 2.85 and 4 at 3.17 Å) and 1 Gd at 2.99 Å", "Ga3": "6 Fe (4 at 2.54 and 2 at 2.65 Å), 4 Ga (2 at 2.85 and 2 at 3.03 Å) and 2 Gd at 3.00 Å"}, "lowest_mixture_of_other_formulas": [{"formula": "Fe3Ga", "space_group": "Pm-3m", "share_of_atoms": 0.41, "formation_energy_eV_per_atom": -0.126, "structure_is_from": "the Materials Project"}, {"formula": "Fe3Ga4", "space_group": "C2/m", "share_of_atoms": 0.359, "formation_energy_eV_per_atom": -0.113, "structure_is_from": "the Materials Project"}, {"formula": "GdGa2", "space_group": "P6/mmm", "share_of_atoms": 0.231, "formation_energy_eV_per_atom": -0.743, "structure_is_from": "the Materials Project"}], "energy_above_that_mixture_meV_per_atom": -4}, "measured": ["Measured on Gd0.076923Fe0.461538Ga0.461538 (alloy, Immm): saturation moment per atom 0.34 μB (5 K, SQUID)."], "structure": {"cell": {"a": 5.014, "b": 8.578, "c": 8.64}, "sites": [["Gd", "2a", 0, 0, 0], ["Fe", "4h", 0, 0.2583, 0.5], ["Fe", "8k", 0.25, 0.25, 0.25], ["Ga", "4g", 0, 0.3353, 0], ["Ga", "4i", 0, 0, 0.3466], ["Ga", "4j", 0.5, 0, 0.1901]], "relaxed_in": "r²SCAN", "before_relaxation": {"source": "a calculated one from the Open Quantum Materials Database", "space_group": "Immm", "cell": {"a": 5.031, "b": 8.522, "c": 8.645}, "sites": [["Gd", "2a", 0, 0, 0], ["Fe", "4h", 0, 0.2568, 0.5], ["Fe", "8k", 0.25, 0.25, 0.25], ["Ga", "4g", 0, 0.3338, 0], ["Ga", "4i", 0, 0, 0.345], ["Ga", "4j", 0.5, 0, 0.1862]]}}, "notes_on_the_results": {"notes": ["The formation energy is relative to ferromagnetic hcp Gd, ferromagnetic bcc Fe and α-Ga.", "Learned potentials relaxed some other structures of this formula and put them higher, and DFT didn't calculate them. The nearest is in space group Fmmm, and is estimated to lie about 115 meV per atom higher.", "The relaxed crystal is itself among the listed phases, one built by analogy with a form of TbFe₆Ga₆."]}, "run_times": {"relaxation_and_ground_state": ["r²SCAN single point, 7 runs (13 atoms, spin-polarised): from 15 s (45 k-points) to 54 s (160 k-points, light settings) on 4 vCPUs (AMD EPYC), summing to 3.6 min.", "r²SCAN single point, 22 runs (spin-polarised): from 12 s to 35 s (both of those: 13 atoms, 160 k-points, light settings) on 16 vCPUs (AMD EPYC), summing to 8.4 min.", "r²SCAN relaxation, 4 runs (spin-polarised): from 22 s (13 atoms, 256 k-points, 5 steps) to 60 s (26 atoms, 108 k-points, 6 steps) on 16 vCPUs (AMD EPYC), summing to 2.5 min.", "r²SCAN single point, 3 runs (spin-polarised, light settings): from 47 s (13 atoms, 160 k-points) to 2.3 min (26 atoms, 80 k-points) on 16 vCPUs (AMD EPYC), summing to 4.0 min.", "r²SCAN single point with band energies (13 atoms, 500 k-points, bands at 228 k-points, spin-polarised): 39 s on 16 vCPUs (AMD EPYC).", "Together these used 4.4 vCPU-hours."]}}